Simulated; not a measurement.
{"formula": "CrTcF6", "space_group": "C2/m", "property": "magnetic ground state among collinear orders", "method": {"name": "r²SCAN+U (U = 1 eV on Cr)", "program": "dft", "known_error": "On oxides and halides with a U in our tests, it told rightly whether a magnet has a net moment or is an antiferromagnet in 158 of 184, missed measured ordered moments by 0.3 μB on average, and gave an order to 10 of 11 that really have none. Its competing phases and elements may have used any of our builds. Put on one zero, their energies agreed within 0.13 meV per atom in nine of ten, but about one magnetic run in fifty ended in another state."}, "notes": ["The moments are spins alone, and a site's is that within a sphere whose radius is about 0.4 of its atom's shortest bond. That holds only a third to three quarters of a 4d or 5d ion's spin."], "caution": "Some of these results are doubtful; see the notes after them.", "values": {"magnetic_order": "ferrimagnetic", "kind_of_order_is_decided_in_this_method": true, "net_moment_μB_per_formula_unit": 1.0, "magnetisation_T": 0.11, "site_moments_μB": {"Cr": 2.51, "Tc": -1.26}, "list_of_orders": [{"order": "the ground state's order (spins opposed in all of the Cr–Tc pairs at 3.70 Å, all at 3.79 Å and none of the Cr–Cr pairs at 5.29 Å)", "energy_meV_per_magnetic_atom": -240}, {"order": "spins opposed in all of the Cr–Tc pairs at 3.70 Å, half at 3.79 Å and half of the Cr–Cr pairs at 5.29 Å", "energy_meV_per_magnetic_atom": -219}, {"order": "spins opposed in none of the Cr–Tc pairs at 3.70 Å, all at 3.79 Å and all of the Cr–Cr pairs at 5.29 Å", "energy_meV_per_magnetic_atom": -210}, {"order": "parallel spins (2.3 μB on Tc)", "energy_meV_per_magnetic_atom": 0}]}, "structure": {"cell": {"a": 8.975, "b": 5.589, "c": 5.112, "beta": 124.46}, "sites": [["Cr", "2a", 0, 0, 0], ["Tc", "2d", 0, 0.5, 0.5], ["F", "4i", 0.2438, 0, 0.1059], ["F", "8j", 0.067, 0.2428, 0.3147]], "relaxed_in": "r²SCAN+U (U = 1 eV on Cr)", "starting_structure": "a calculated one from the Alexandria database"}, "ground_state": {"method": "r²SCAN+U", "program": "dft", "energy_above_hull_meV_per_atom": 54}, "notes_on_the_results": {"notes": ["By their coarse meshes of k-points, the list's energies can be several meV off.", "Spins are opposed in all of the Cr–Tc pairs at 3.70 Å and in all at 3.79 Å. The pairs that F bridges at over 140° are Cr–F–Tc at 3.79 Å (151°), all opposed.", "This is the lowest state found from 24 collinear starts. The list's distances and energies, per Cr or Tc atom, are from rougher runs with fewer k-points, on one structure close to the final one. With the two compared states relaxed and with the full k-points, this state lies 135 meV per Cr or Tc atom below parallel spins. The list leaves out further states, from −200 up.", "The electrons with a U may settle in several states, and this is the lowest that a search found in this cell.", "The crystal has moments on Tc, which has no U, and in our tests on such compounds so narrow a gap in r²SCAN+U was typically a seventh of HSE06's."]}}